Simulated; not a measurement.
{"formula": "Cu2ZnSiSe3S", "space_group": "Cm", "property": "elastic stiffness", "method": {"name": "r²SCAN, from the stresses under strains of about 1% with the atoms relaxed, at 0 K", "program": "dft", "known_error": "In our tests of r²SCAN on semiconductors and insulators without moments, the bulk modulus was typically 6% from the measured one (167 crystals), and the shear modulus 4%, mostly too high (57)."}, "notes": ["The constants are the independent ones, in Voigt's notation, with x along a and y in the plane of a and b.", "The first three moduli are a polycrystal's, as Hill's means of Reuss's and Voigt's bounds, and they give the sound speeds and the Debye temperature. The hydrostatic bulk modulus is a single crystal's, in the limit of zero pressure. The minimum conductivity is Cahill's estimate of what vibrations alone would carry in the same solid fully disordered, at high temperature, and isn't the crystal's.", "An elastically stable crystal can still have unstable vibrations.", "The remaining notes are on the crystal's structure and ground state.", "r²SCAN puts Cu's and Ag's filled d levels too high, so such a compound's gap is typically 0.6 to 1.1 eV too narrow, and can close."], "structure": {"cell": {"a": 7.674, "b": 7.729, "c": 6.656, "beta": 124.82}, "sites": [["Cu", "4b", 0, 0.235, 0], ["Zn", "2a", 0.4854, 0, 0.4802], ["Si", "2a", 0.9984, 0, 0.4817], ["Se", "2a", 0.6321, 0, 0.2303], ["Se", "4b", 0.1197, 0.2372, 0.736], ["S", "2a", 0.1079, 0, 0.2447]], "relaxed_in": "r²SCAN", "starting_structure": "a calculated one from the Open Quantum Materials Database"}, "values": {"bulk_modulus_GPa": 75.6, "shear_modulus_GPa": 33.0, "young_modulus_GPa": 86.4, "poisson_ratio": 0.31, "elastically_stable": true, "elastic_constants_GPa": {"C11": 124, "C12": 38.3, "C13": 61.6, "C22": 131, "C23": 61.5, "C33": 103, "C44": 44.2, "C55": 45.9, "C66": 21.0, "C15": -0.5, "C25": -0.4, "C35": -0.7, "C46": -0.6}, "density_g_per_cm3": 5.02, "hydrostatic_bulk_modulus_GPa": 75.6, "bulk_modulus_bounds_GPa": [75.6, 75.6], "shear_modulus_bounds_GPa": [30.7, 35.3], "universal_anisotropy_index": 0.74, "bulk_over_shear_modulus": 2.29, "young_moduli_along_x_y_z_GPa": [87.3, 93.6, 56.7], "linear_compressibilities_along_x_y_z_per_TPa": [4.51, 4.21, 4.52], "longitudinal_sound_speed_km_per_s": 4.88, "transverse_sound_speed_km_per_s": 2.57, "mean_sound_speed_km_per_s": 2.87, "debye_temperature_K": 313, "minimum_lattice_thermal_conductivity_W_per_m_K": 0.75}, "ground_state": {"method": "r²SCAN", "program": "dft", "energy_above_hull_meV_per_atom": 10, "magnetic_order": "none"}, "run_times": {"this_property": ["r²SCAN relaxation in a fixed cell for the elastic constants, 7 runs (8 atoms, 128 k-points): from 25 s (3 steps) to 78 s (5 steps) on 4 vCPUs, summing to 5.4 min.", "r²SCAN relaxation in a fixed cell for the elastic constants, 2 runs (8 atoms, 128 k-points, 5 steps): 15 to 16 s each on 16 vCPUs (AMD EPYC).", "Together these used 30 vCPU-minutes."]}}